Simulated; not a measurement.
{"conductor": "TiAl (L10)", "space_group": "P4/mmm (123)", "shape": "a free-standing wire along [100]", "atoms_in_the_bare_cut's_repeat": "Al2Ti2", "nominal_diameter_nm_at_r²SCAN's_lattice": 0.45, "series": ["The wires of TiAl (L10) along [100]"], "about": "The ballistic conductance counts the channels that are open along the current, with the atoms at rest. It's the most that this perfect periodic structure could pass, with ideal contacts, and isn't a resistivity: a real line conducts far less once it's longer than a mean free path, and roughness can scatter its surface's states most.", "method": "Plane-wave PAW DFT in VASP, in r²SCAN, PBEsol and RPBE, at 450 eV, with the datasets Al and Ti_pv, about 11 Å of vacuum and no dipole correction. The structure is r²SCAN's, and in PBEsol and RPBE it's scaled evenly to that method's own bulk volume, without being relaxed again. The self-consistent run, which gives the work function, has a Gaussian smearing of 0.06 eV, and k-points that span 60 Å or more. In its fixed potential we took the bands and their slopes at 79 k-points in r²SCAN, on a mesh that is 10 times as fine near the Fermi level. Our own script then continued each level linearly across its cell of that mesh, found the chemical potential at 300 K, and averaged the number of open channels over the electrons' energies. The bulk's values are calculated likewise, along the same direction. The nominal diameter and cross-section are those of a cylinder that holds the conductor's atoms at the bulk's mean volume for an atom. The excess energy is at 0 K, over as much of the bulk crystal as its atoms make. 1 fΩ m² is 10⁻¹⁵ Ω m², and one quantum is 77.5 µS.", "structure_found_by": "Of the round cuts of about this diameter through the crystal, we took the one that breaks the fewest bonds for its girth and keeps near the formula, by a count of bonds and not by DFT. It keeps r²SCAN's bulk lattice along its axis, in the shortest repeat. PBEsol relaxed all its atoms, both as cut and from a shaken start with no symmetry. The shaken one ended no lower, to within 4 meV, so r²SCAN then relaxed the other. Longer repeats and other packings weren't searched, so it needn't be the lowest form, and a real wire might reconstruct or break up. r²SCAN's relaxation has 0.1 eV of smearing, and k-points that span 80 Å or more. With those it also tried a start with parallel moments and one with mixed signs. The cell is 0.400 eV lower with moments, so it was relaxed again with them, and the other methods start from those. Each method's final run also started from larger moments, whose state is taken, with no further relaxation, if it's over 3 meV lower. r²SCAN was also searched again with its final run's settings, from parallel and mixed moments, and the lowest settled state is taken if it's over 3 meV lower, in that method alone and with no further relaxation. Another magnetic order may be lower still.", "tests": "Our sums gave free electrons' exact conductance within 1% in one, two and three dimensions, but they can miscount at a node or a small gap, usually upwards, unless the mesh there is very fine. Several metals' bulk conductances are within about 1% of those that a second code, our DFT code, gave by another method, and CoSi's and CuAl2's within 3%. A finer mesh moved most tested bulks' by at most about 1%. In six wires, of Cu, Ru, Mo, NiAl, CoSi and NbAs, a cutoff of 600 eV, 5 Å more vacuum or denser k-points in the self-consistent run moved r²SCAN's conductance by at most 1.3%, its excess energy by 0.2% and its work function by 0.09 eV (2%). Two other settings matter more. ", "lab_check": "The conductance hasn't been checked against measurements. The work functions missed our check, on 24 clean faces of ten elements, in films of 1.5 nm or more, against Derry, Kern and Worth's recommended values (as arXiv:1902.07811 quotes them). On average r²SCAN's were 0.28 eV (5.9%) off, PBEsol's 0.20 eV (4.2%) and RPBE's 0.41 eV (8.7%), mostly too low, where our mark was 5%. Their changes between faces were 38 to 43% off, against a mark of 35%, though about 89% had the right sign.", "doubts": ["Its planes and directions are indexed in the four-atom, face-centred cell.", "Some of these results are doubtful; see the notes after them."], "results": {"r²SCAN": {"ballistic_conductance_along": {"[100]": {"in_quanta_of_2e2_over_h": 1.19, "per_area_of_the_cross_section_per_fOhm_m2": 0.569, "the_bulk's_per_fOhm_m2": 0.853, "over_the_bulk's": 0.667, "quanta_with_the_chemical_potential_shifted_by_eV": {"-0.2": 1.01, "-0.1": 1.02, "+0.1": 1.01, "+0.2": 1.06}, "percent_in_the_up_spin": 0, "conductivity_over_the_bulk's_if_all_states_had_one_lifetime": 0.404}}, "density_of_states_at_the_chemical_potential_per_eV_and_atom_of_the_conductor": 0.767, "the_bulk's_density_of_states": 0.778, "work_function_eV": 3.63, "excess_energy_eV_per_atom": 1.933, "excess_energy_per_nominal_surface_J_m2": 2.19, "moments_in_the_atoms'_spheres_muB": {"least": -0.09, "most": 0.96, "sum": 1.74}}, "PBEsol": {"lengths_scaled_by": 0.9942, "ballistic_conductance_along": {"[100]": {"in_quanta_of_2e2_over_h": 2.0, "per_area_of_the_cross_section_per_fOhm_m2": 0.97, "the_bulk's_per_fOhm_m2": 0.895, "over_the_bulk's": 1.08, "quanta_with_the_chemical_potential_shifted_by_eV": {"-0.2": 1.55, "-0.1": 1.95, "+0.1": 1.96, "+0.2": 1.43}, "percent_in_the_up_spin": 0, "conductivity_over_the_bulk's_if_all_states_had_one_lifetime": 1.11}}, "density_of_states_at_the_chemical_potential_per_eV_and_atom_of_the_conductor": 0.65, "the_bulk's_density_of_states": 0.891, "work_function_eV": 3.69, "excess_energy_eV_per_atom": 1.984, "excess_energy_per_nominal_surface_J_m2": 2.27, "moments_in_the_atoms'_spheres_muB": {"least": -0.03, "most": 0.8, "sum": 1.54}}, "RPBE": {"lengths_scaled_by": 1.0112, "ballistic_conductance_along": {"[100]": {"in_quanta_of_2e2_over_h": 1.99, "per_area_of_the_cross_section_per_fOhm_m2": 0.934, "the_bulk's_per_fOhm_m2": 0.849, "over_the_bulk's": 1.1, "quanta_with_the_chemical_potential_shifted_by_eV": {"-0.2": 2.01, "-0.1": 1.98, "+0.1": 1.82, "+0.2": 1.09}, "percent_in_the_up_spin": 0, "conductivity_over_the_bulk's_if_all_states_had_one_lifetime": 1.16}}, "density_of_states_at_the_chemical_potential_per_eV_and_atom_of_the_conductor": 0.654, "the_bulk's_density_of_states": 0.905, "work_function_eV": 3.58, "excess_energy_eV_per_atom": 1.705, "excess_energy_per_nominal_surface_J_m2": 1.89, "moments_in_the_atoms'_spheres_muB": {"least": -0.04, "most": 0.83, "sum": 1.58}}}, "agreement_on_the_conductance_per_area": {"[100]": {"range_across_methods_as_percent_of_their_mean": 49, "it_is": "above the bulk's in some methods, and below it in others"}}, "inside_the_wire": {"about": "In r²SCAN. The shares of the conductance along [100] weigh each state by its projections on the atoms' spheres, which favour d orbitals.", "a_bond_joins_atoms_of_the_ideal_cut_within_A": 3.37, "percent_of_the_bulk's_bonds_lost": 58, "mean_change_in_a_bond's_length_percent": -4.9, "widest_distance_across_between_nuclei_A": 2.6, "percent_of_atoms_that_lost_a_bond": 100, "percent_of_the_conductance_on_those": 100}, "structure_in_r²SCAN": {"repeat_A": [[3.9766, 0.0, 0.0]], "currents'_directions": {"[100]": [1.0, 0.0, 0.0]}, "atoms_A": [["Ti", 1.988, 2.527, 6.87], ["Al", 0.0, 2.476, 5.081], ["Al", 1.988, 4.423, 5.081], ["Ti", 0.0, 4.373, 6.87]], "their_moments_muB": [0.95, -0.09, -0.09, 0.95]}, "notes_on_the_results": {"doubts": ["It has moments in r²SCAN, unlike the bulk in these runs. r²SCAN tends to overestimate a metal's moments, so they may be too large or spurious."]}, "run_times": ["r²SCAN relaxation of a bulk crystal, in VASP (2 atoms): 24 s on 16 vCPUs (AMD EPYC).", "r²SCAN bands of a bulk crystal, in VASP (2 atoms): 629 s on 16 vCPUs (Intel Xeon).", "PBEsol relaxation of a bulk crystal, in VASP, 2 runs (2 atoms): 21 to 22 s each on 16 vCPUs (AMD EPYC).", "PBEsol bands of a bulk crystal, in VASP (2 atoms): 284 s on 16 vCPUs (AMD EPYC).", "RPBE relaxation of a bulk crystal, in VASP, 2 runs (2 atoms): 9 to 23 s each on 16 vCPUs (AMD EPYC).", "RPBE bands of a bulk crystal, in VASP (2 atoms): 62 s on 16 vCPUs (AMD EPYC).", "PBEsol relaxation of a wire, in VASP, 2 runs (4 atoms): 31 to 53 s each on 16 vCPUs (AMD EPYC).", "r²SCAN relaxation of a wire, in VASP, 2 runs (4 atoms): 61 to 186 s each on 16 vCPUs (AMD EPYC, Intel Xeon).", "r²SCAN single point of a wire, in VASP, 5 runs (4 atoms): 87 to 2,862 s each on 16 vCPUs (AMD EPYC, Intel Xeon).", "r²SCAN bands of a wire, in VASP (4 atoms): 409 s on 16 vCPUs (AMD EPYC).", "r²SCAN single point of a bulk crystal, in VASP (2 atoms): 91 s on 16 vCPUs (AMD EPYC).", "PBEsol bands of a wire, in VASP (4 atoms): 191 s on 16 vCPUs (AMD EPYC).", "PBEsol single point of a wire, in VASP (4 atoms): 45 s on 16 vCPUs (AMD EPYC).", "PBEsol single point of a bulk crystal, in VASP (2 atoms): 31 s on 16 vCPUs (AMD EPYC).", "RPBE bands of a wire, in VASP (4 atoms): 187 s on 16 vCPUs (AMD EPYC).", "RPBE single point of a wire, in VASP (4 atoms): 43 s on 16 vCPUs (AMD EPYC).", "RPBE single point of a bulk crystal, in VASP (2 atoms): 29 s on 16 vCPUs (AMD EPYC)."]}